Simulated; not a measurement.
{"formula": "FeTe2O5Br", "space_group": "P2_1/c", "property": "sound speeds, the Debye temperature, and rough estimates of the thermal conductivity", "method": {"name": "Christoffel's equation for sound, starting from the crystal as relaxed in r²SCAN+U+rVV10 (U = 2.5 eV on Fe)", "program": "dft", "run_in": "r²SCAN+U+rVV10", "by_quantity": ["Debye temperature, longitudinal speed of sound, transverse speed of sound: r²SCAN+U+rVV10, from the elastic constants"], "in_general": "The elastic constants, from strained cells in the ground state's own method, give the speeds and the Debye temperature. Cahill's model gives the conductivity of a glass, and Slack's formula a rough one for the crystal, with no scattering calculated and the anharmonicity guessed from Poisson's ratio. In our test on 51 measured crystals, with r²SCAN's elastic constants, Slack's was typically off by a factor of 2.6, either way. The ground state's own program gives the stresses. Our own scripts fit the elastic constants to them, and apply the published formulas."}, "caution": "Some of these results are doubtful; see the notes after them.", "values": {"longitudinal_sound_speed_of_a_polycrystal_in_km/s": 3.54, "shear_sound_speed_of_a_polycrystal_in_km/s": 1.91, "Debye_mean_of_the_sound_speeds_in_km/s": 2.04, "highest_sound_speed_in_any_direction_in_km/s": 4.73, "lowest_sound_speed_in_any_direction_in_km/s": 1.18, "acoustic_impedance_of_a_polycrystal_in_MRayl": 18.6, "Debye_temperature_from_the_elastic_constants_in_K": 238, "least_lattice_thermal_conductivity_at_300_K_by_Cahill's_model_in_W/(m_K)": 0.6, "lattice_thermal_conductivity_at_300_K_by_Slack's_formula_in_W/(m_K)": 0.4}, "structure": {"cell": {"a": 13.394, "b": 6.596, "c": 14.221, "beta": 108.27}, "sites": [["Fe", "4e", 0.0631, 0.206, 0.1444], ["Fe", "4e", 0.1172, 0.002, 0.4751], ["Te", "4e", 0.109, 0.6909, 0.215], ["Te", "4e", 0.1972, 0.5176, 0.5207], ["Te", "4e", 0.2824, 0.2112, 0.3603], ["Te", "4e", 0.3618, 0.0341, 0.6411], ["Br", "4e", 0.3843, 0.6431, 0.7782], ["Br", "4e", 0.4328, 0.7192, 0.0414], ["O", "4e", 0.0139, 0.2483, 0.2559], ["O", "4e", 0.0375, 0.5126, 0.104], ["O", "4e", 0.0892, 0.7021, 0.4473], ["O", "4e", 0.0985, 0.5773, 0.6355], ["O", "4e", 0.1106, 0.2134, 0.0182], ["O", "4e", 0.188, 0.0155, 0.3775], ["O", "4e", 0.2126, 0.2292, 0.7249], ["O", "4e", 0.2107, 0.0522, 0.8922], ["O", "4e", 0.228, 0.5896, 0.0928], ["O", "4e", 0.3335, 0.2372, 0.546]], "relaxed_in": "r²SCAN+U+rVV10 (U = 2.5 eV on Fe)", "starting_structure": "a measured one from the Crystallography Open Database"}, "notes_on_the_results": {"notes": ["Sound, from the elastic constants by the DFT code's r²SCAN+U+rVV10: in a polycrystal 3.54 km/s lengthwise and 1.91 in shear, from a bulk modulus of 40.4 GPa, a shear modulus of 19.1 GPa and a density of 5.24 g/cm³. Its acoustic impedance is 18.6 MRayl.", "The three waves' speeds in km/s are 3.54, 1.54 and 1.48 along a; 4.73, 2.48 and 1.45 along b; 3.58, 2.48 and 1.19 along c. Over all directions they range from 1.18 to 4.73.", "Debye temperature: 238 K, from a mean speed of 2.04 km/s, which is over the single crystal's directions and weights the slowest waves most.", "Cahill's model gives 0.60 W/(m K) at 300 K for the conductivity that its lattice would have as a glass, which is roughly the least that it could have.", "Slack's formula gives 0.36 W/(m K) at 300 K, for 72 atoms in the primitive cell and a Grüneisen parameter of 1.74, which is only guessed from Poisson's ratio, 0.30. No scattering of phonons was calculated. That is under the value for a glass, so one of the two estimates has failed here."]}, "run_times": {"this_calculation": ["r²SCAN+U+rVV10 relaxation in a fixed cell for the elastic constants, 8 runs (144 atoms, 12 k-points, spin-polarised): from 4.6 min (1 step) to 17 min (8 steps) on 16 vCPUs, summing to 98 min.", "r²SCAN+U+rVV10 relaxation in a fixed cell for the elastic constants (144 atoms, 12 k-points, spin-polarised, 8 steps): 9.3 min on 32 vCPUs (Intel Xeon).", "Together these used 31 vCPU-hours."]}}